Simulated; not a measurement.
{"formula": "CsAlCl4", "space_group": "Pnma", "property": "band gap under pressure", "method": {"name": "r²SCAN+rVV10, from cells of slightly less and more volume with the shape and atoms relaxed, at 0 K", "program": "dft", "known_error": "In our tests of r²SCAN on nine mostly stiff crystals without moments, the gap's dE/d ln V was on average 1.0 eV from the measured one and its dE/dP 7 meV per GPa, though a soft crystal's error per GPa can be many times that."}, "notes": ["The remaining notes are on the crystal's structure and ground state.", "The gap of a halide in r²SCAN+rVV10 is typically 25 to 35% too narrow, by our tests."], "values": {"gap_slope_with_pressure_meV_per_GPa": 120, "gap_slope_with_log_volume_eV": -1.61, "least_direct_gap_slope_with_log_volume_eV": -1.61, "hydrostatic_bulk_modulus_GPa": 13.4}, "structure": {"cell": {"a": 11.567, "b": 6.985, "c": 9.224}, "sites": [["Cs", "4c", 0.1799, 0.25, 0.1698], ["Al", "4c", 0.0736, 0.25, 0.6935], ["Cl", "4c", 0.2226, 0.25, 0.5555], ["Cl", "4c", 0.4148, 0.25, 0.9251], ["Cl", "8d", 0.0832, 0.0032, 0.8316]], "relaxed_in": "r²SCAN+rVV10", "starting_structure": "a measured one from the Crystallography Open Database"}, "ground_state": {"method": "r²SCAN+rVV10", "program": "dft", "energy_above_hull_meV_per_atom": 0, "band_gap_eV": 6.23, "magnetic_order": "none"}, "notes_on_the_results": {"notes": ["With 2% less and more volume (steps of 0.02 in ln V), and the shape and atoms relaxed, the pressure changes by +0.29 and −0.25 GPa, which is a bulk modulus of 13.4 GPa. Each 1% of volume changes a by 0.30%, b by 0.29% and c by 0.41%.", "The r²SCAN+rVV10 gap changes by +33 meV when squeezed and by −32 meV when stretched, so dE/d ln V is −1.61 eV and dE/dP is 120.2 meV per GPa.", "The gap stays direct, so the least direct gap has nearly the same slope."]}, "run_times": {"this_property": ["r²SCAN+rVV10 relaxation in a fixed cell, 8 runs (24 atoms, 48 k-points): from 11 s (1 step) to 35 s (5 steps) on 16 vCPUs (AMD EPYC), summing to 2.6 min.", "r²SCAN+rVV10 single point with band energies, 3 runs (24 atoms, 18 k-points): from 11 s (bands at 19 k-points) to 15 s (bands at 33 k-points) on 16 vCPUs (AMD EPYC), summing to 39 s.", "Together these used 52 vCPU-minutes."]}}